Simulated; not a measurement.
{"formula": "Cu3Nb(PO4)4", "space_group": "Pm", "property": "lattice thermal conductivity", "of": {"temperature_K": 300}, "method": {"name": "harmonic phonons by finite displacements in r²SCAN", "program": "Our DFT code for the forces and phonopy 4.13 for the interpolation, with our own scripts for the force constants and sums", "known_error": "In our tests of r²SCAN, 11 of 136 crystals with a measured structure had an imaginary mode, and in 7 crystals whose lowest mode was at 20i to 73i cm⁻¹, VASP's lay within 9 cm⁻¹ of it."}, "notes": ["The electrons are smeared by 0.15 eV, which weakens any anomaly that comes from the Fermi surface.", "The k-points can move a metal's low modes far: in our tests a denser mesh raised one by half in one metal, and made a large imaginary one real in another.", "The spectrum is that of this magnetic state, and weak moments that the real metal lacks could hide an instability.", "Wavevectors q are in the reciprocal axes of the conventional cell.", "The remaining notes are on the crystal's structure and ground state.", "Without a U, r²SCAN can turn an insulating oxide or halide with moments into a metal.", "r²SCAN can give a metal moments that are too large, or that the real one lacks, and can choose the wrong order."], "caution": "Some of these results are doubtful; see the notes after them.", "values": {"conductivity_W_per_m_K": null}, "structure": {"cell": {"a": 5.089, "b": 6.046, "c": 9.878, "beta": 90.67}, "sites": [["Cu", "1a", 0, 0, 0], ["Cu", "1a", 0.2508, 0, 0.5017], ["Cu", "1b", 0.5049, 0.5, 0.8887], ["Nb", "1b", 0.8433, 0.5, 0.4101], ["P", "1a", 0.4479, 0, 0.8051], ["P", "1a", 0.8252, 0, 0.2937], ["P", "1b", 0.277, 0.5, 0.5952], ["P", "1b", 0.9589, 0.5, 0.0773], ["O", "1a", 0.1175, 0, 0.3247], ["O", "1a", 0.1502, 0, 0.8312], ["O", "1a", 0.4739, 0, 0.6493], ["O", "1a", 0.7639, 0, 0.1445], ["O", "1b", 0.2556, 0.5, 0.7445], ["O", "1b", 0.5606, 0.5, 0.5458], ["O", "1b", 0.6631, 0.5, 0.0623], ["O", "1b", 1.0028, 0.5, 0.2415], ["O", "2c", 0.1028, 0.2989, 0.0243], ["O", "2c", 0.115, 0.3109, 0.5226], ["O", "2c", 0.5926, 0.1991, 0.8673], ["O", "2c", 0.6933, 0.2065, 0.3639]], "relaxed_in": "r²SCAN", "starting_structure": "a calculated one from the Alexandria database"}, "ground_state": {"method": "r²SCAN", "program": "our DFT code", "energy_above_hull_meV_per_atom": 87, "magnetic_order": "ferrimagnetic", "kind_of_order_is_decided_in_this_method": false}, "notes_on_the_results": {"notes": ["No conductivity was calculated, since the Boltzmann equation needs every phonon to be real.", "The imaginary modes weren't calculated again with more k-points, although too few can make one where the bands are steep.", "There are imaginary modes at 4 of the 8 wavevectors that were calculated. The lowest calculated mode is 82i cm⁻¹ at q = (1/2, 1/2, 1/2). It has 52% of its kinetic energy on Cu and 39% on O. So in r²SCAN the crystal would distort at 0 K, but that functional can invent such a mode in a magnetic metal. In our test it gave a stable ferromagnet (hcp Co) a mode of about 250i cm⁻¹ in two codes, where PBEsol has a real one at 266 cm⁻¹.", "The remaining notes are on the crystal's structure and ground state.", "The magnetic order is undecided, since the lowest states are too close to rank with confidence."]}, "run_times": {"this_property": ["Our DFT code, r²SCAN single point, 365 runs (spin-polarised): from 38 s (24 atoms, 128 k-points) to 9.5 min (48 atoms, 64 k-points) on 16 vCPUs (Intel Xeon), summing to 16 h.", "phonopy, phonon spectrum and thermal properties from given force constants (24 atoms): 2 s on 4 vCPUs (AMD EPYC).", "phonopy, phonon density of states from given force constants (24 atoms): 2 s on 4 vCPUs (AMD EPYC).", "Together these used 256 vCPU-hours."]}}